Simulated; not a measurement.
{"formula": "MnPtGa", "space_group": "P6_3/mmc", "property": "relaxed structure and ground state", "method": {"name": "LDA", "program": "dft", "in_general": "The crystal is relaxed with density functional theory in a plane-wave PAW code, using LDA, the local density approximation, with spin. DFT starts from a learned potential's guess (PET-MAD or PET-OMat) where that lies near the starting structure, and from the starting structure too where the guess goes far. A few collinear magnetic orders are tried wherever a moment survives, and the relaxation keeps the starting symmetry unless such an order lowers it. All this is at 0 K, for perfectly ordered crystals, without zero-point energy, spin–orbit coupling, a Hubbard U or long-range dispersion forces.", "caveats": ["Its PAW files were made for PBE, and in tests two programs' LDA formation energies typically differed by 0.01 eV per atom, and by 0.02 in oxides."]}, "structure": {"cell": {"a": 4.249, "c": 5.255}, "sites": [["Mn", "2a", 0, 0, 0], ["Pt", "2c", "1/3", "2/3", 0.25], ["Ga", "2d", "1/3", "2/3", 0.75]], "relaxed_in": "LDA", "starting_structure": "a measured one from the Crystallography Open Database", "before_relaxation": {"space_group": "P6_3/mmc", "cell": {"a": 4.328, "c": 5.576}, "sites": [["Mn", "2a", 0, 0, 0], ["Pt", "2c", "1/3", "2/3", 0.25], ["Ga", "2d", "1/3", "2/3", 0.75]]}}, "values": {"volume_Å3_per_atom": 13.69, "density_g_per_cm3": 12.93, "formation_energy_eV_per_atom": -0.305, "band_gap_eV": 0.0, "magnetic_order": "ferromagnetic", "net_spin_moment_μB_per_formula_unit": 3.18, "largest_atomic_spin_moment_μB": 3.03}, "measured": ["Measured at an unlisted temperature: a = 4.328 Å and c = 5.576 Å (Journal of the Less-Common Metals 99, 125, 1984; COD 1523336). The relaxed volume is 9.2% smaller."], "notes_on_the_results": {"notes": ["Relaxed MnPtGa: space group P6_3/mmc, 6 atoms in the primitive cell, 13.69 Å³ per atom, 12.93 g/cm³", "Neighbours: Mn has 2 Mn at 2.63 Å, 6 Pt at 2.78 Å and 6 Ga at 2.78 Å. Pt has 5 Ga (3 at 2.45 and 2 at 2.63 Å) and 6 Mn at 2.78 Å. Ga has 5 Pt (3 at 2.45 and 2 at 2.63 Å) and 6 Mn at 2.78 Å. The shortest Pt–Pt distance is 3.59 Å and Ga–Ga 3.59 Å.", "Formation energy: −0.305 eV per atom, from α-Mn (space group I-43m), fcc Pt (space group Fm-3m) and α-Ga (space group Cmce).", "Magnetism: ferromagnetic, with a net moment of 3.18 μB per formula unit (μ₀M = 0.903 T). The moments within atomic spheres, whose radii are about 0.4 of each atom's shortest bond and so grow with it, are Mn 3.03, Pt 0.11, Ga −0.04 μB.", "This is the lowest state found from six collinear starts. On the structure relaxed from parallel spins, rougher runs with fewer k-points give the states these energies in meV per Mn, by the share of Mn–Mn pairs that are opposed: parallel, 0; half at 2.62 Å and none at 4.25 Å, +17.2; all at 2.62 Å and none at 4.25 Å, +52; none at 2.62 Å and 2/3 at 4.25 Å, +66. With each relaxed and with the full k-points, the best other state lies 14.9 meV per Mn higher. The best other state turns over less often than the simplest orders do, as with two layers up and two down, or unevenly, as with one spin in four. The lowest of those simplest orders lies at +49 meV per Mn with the full k-points. The list leaves out further states, from +87 up.", "Band gap (LDA): none, so it is a metal. The density of states at the Fermi level, averaged over about 0.1 eV, is 0.47 per eV per atom. Its spin polarisation is 33%, in favour of the minority spin."]}, "run_times": {"this_calculation": ["LDA single point, 11 runs (spin-polarised): from 4 s (6 atoms, 135 k-points) to 32 s (12 atoms, 720 k-points) on 4 vCPUs, summing to 2.5 min.", "LDA relaxation, 2 runs (6 atoms, 567 k-points, spin-polarised): 8 s (6 steps) and 10 s (5 steps) on 4 vCPUs (AMD EPYC).", "LDA relaxation, 3 runs (spin-polarised): from 6 s (6 atoms, 1,440 k-points, 4 steps) to 10 s (12 atoms, 224 k-points, 5 steps) on 16 vCPUs (AMD EPYC), summing to 26 s.", "LDA single point with band energies (6 atoms, 1,440 k-points, bands at 228 k-points, spin-polarised): 17 s on 4 vCPUs (AMD EPYC).", "Together these used 19 vCPU-minutes."]}}